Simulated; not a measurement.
{"formula": "Ni2Zn", "space_group": "C2/m", "property": "Bader charges", "method": {"name": "r²SCAN, with Bader's analysis of the density", "program": "our DFT code", "known_error": "In our tests on over 100 crystals, our DFT code's and VASP's mean charges of an element differed by 0.01 e in the median, and by about 0.3 e at most, in perchlorates, where our DFT code's match a calculation with all the electrons."}, "notes": ["Sites are numbered by element in the order of the structure's list, and are given only where an element's atoms differ by 0.05 e or more.", "A Bader charge is not an oxidation state: in a salt it's usually smaller, and in an alloy it also counts how the atoms share the space.", "Our own script averages the atoms' charges, and gives any maximum of the density on a bond between two like atoms of a non-metal or metalloid to those atoms.", "Electrons between the atoms, as in an electride, count as an atom's unless the density has a maximum there."], "caution": "The crystal's structure or ground state is in some doubt; see the notes after the results.", "values": {"mean_charges_e": {"Ni": -0.13, "Zn": 0.25}, "charges_of_unlike_sites_e": {"Ni1": -0.17, "Ni2": -0.09}, "mean_basin_volumes_Å3": {"Ni": 11.4, "Zn": 10.8}}, "structure": {"cell": {"a": 12.796, "b": 2.564, "c": 4.268, "beta": 106.55}, "sites": [["Ni", "4i", 0.0844, 0, 0.2615], ["Ni", "4i", 0.2504, 0, 0.7433], ["Zn", "4i", 0.4145, 0, 0.2348]], "relaxed_in": "r²SCAN", "starting_structure": "a calculated one from the Alexandria database"}, "ground_state": {"method": "r²SCAN", "program": "our DFT code", "energy_above_hull_meV_per_atom": 38, "magnetic_order": "ferromagnetic"}, "notes_on_the_results": {"notes": ["The remaining notes are on the crystal's structure and ground state.", "Another structure of this formula, one built by analogy with a form of Pd₂Zn, in space group Pnma, lies 9 meV per atom below the crystal.", "DFT often gives a metal weak moments that the real one lacks, so this one's may not be real."]}, "run_times": {"this_property": ["Our DFT code, r²SCAN single point with Bader charges (6 atoms, 1,600 k-points, spin-polarised): 54 s on 16 vCPUs (Intel Xeon)."]}}